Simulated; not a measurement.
{"material": "amorphous Ta₆₁W₃₉ oxide", "family": "optical oxide films and glasses", "design": {"base": "Ta", "second": "W", "second_percent": 39, "third": null, "third_percent": 0, "fourth": null, "fourth_percent": 0}, "nominal_atomic_percent": {"O": 72.94, "Ta": 16.51, "W": 10.55}, "method": "One cell of this glass, which learned potentials quenched from the melt and DFT then relaxed. One cell's values scatter about the glass's. Springs kept the hot anions from pairing. So fast a quench leaves more disorder than a real glass has, and the composition may really crystallise or unmix. VASP then calculated the cells in r²SCAN+rVV10 at one k-point, without spin. A cell counts as relaxed if no force is over 0.15 eV/Å. A learned potential proposes how the ions follow a strain or a field, and directions in which it slides are pinned. That can leave one cell's modulus a fifth too high. The moduli are Voigt's averages, an upper bound. Neighbours are counted within 1.32 times the cation's usual distance to its three nearest anions, and their means are over the cations. The mean bond length averages each kind of bond's median. The formation energy is from the elements' crystals and molecules, whose runs had their own cutoff and k-meshes, with no correction. The electrons' responses are plain r²SCAN's. The spectrum is of independent electrons on a finer mesh, with the empty bands raised by HSE06's shift. Tauc's line is fitted where α is 30,000 to 200,000 per cm, and no gap is given where it ends well below the cells' lowest transitions. The index is at 633 nm, from ε∞ in a finite field, with that spectrum's dispersion.", "check_against_measurements": {"summary": "Against measurements on dense films and bulk glasses of oxides and oxynitrides, this method's mean error, and its root-mean-square error in a change, were: density 1% low and 5% (45 cases); Young's modulus 18% low and 21% (29 cases); index 1% high and 3% (34 cases); dielectric constant κ 3% low and 37% (76 cases); Tauc gap 13% low and 23% (31 cases, and 1 with no value). Over amorphous materials of all sorts, they were 1% high and 2% for 50 bond lengths, and 1% high and 13% for 53 coordination numbers. No formation energy or thermal conductivity was compared.", "properties": {"density": {"bar": "met", "least_change_taken_as_resolved": "12%"}, "Young's modulus": {"bar": "missed, with an error in a change of 21% (23% among films), against a bar of 11% and 64% for predicting no change", "least_change_taken_as_resolved": "26%"}, "refractive index": {"bar": "missed, with an error in a change of 4.1% among films, against a bar of 3.5% and 19% for predicting no change", "least_change_taken_as_resolved": "7%"}, "dielectric constant κ": {"bar": "missed, with an error in a change of 37% (45% among films), against a bar of 15% and 90% for predicting no change", "least_change_taken_as_resolved": "57%"}, "Tauc gap": {"bar": "missed, with an error in a change of 23%, against a bar of 9% and 39% for predicting no change", "least_change_taken_as_resolved": "26%"}, "mean bond length": {"bar": "missed, with an error in a change of 2.7% among films, against a bar of 2% and 22% for predicting no change", "least_change_taken_as_resolved": "4%"}, "mean coordination number": {"bar": "missed, with an error in a change of 13% (15% among films), against a bar of 10% and 69% for predicting no change", "least_change_taken_as_resolved": "17%"}}}, "atoms_in_the_cell": {"O": 73, "Ta": 16, "W": 11}, "density_g_per_cm3": 6.308, "youngs_modulus_gpa": 46.998, "mean_coordination": 5.37, "mean_bond_length_angstrom": 1.922, "formation_energy_ev_per_atom": -2.628, "bulk_modulus_gpa": 35.27, "shear_modulus_gpa": 18.389, "failures": [], "structure_from_the_learned_potential": {"cubic_cell_side_angstrom": 11.786, "positions_angstrom": {"O": [[7.864, 0.5, 6.509], [8.508, 0.187, 0.355], [7.314, 1.241, 3.071], [3.222, 1.016, 0.005], [3.837, 3.705, 0.009], [5.57, 3.11, 6.771], [5.728, 0.934, 5.024], [1.85, 8.116, 9.72], [5.355, 3.619, 9.55], [2.008, 2.86, 2.33], [10.882, 4.939, 6.738], [3.593, 10.587, 5.387], [2.746, 8.053, 6.737], [3.812, 5.301, 2.264], [10.749, 3.902, 11.776], [3.861, 9.443, 2.037], [1.818, 10.223, 0.286], [8.102, 3.778, 9.861], [10.793, 0.596, 6.125], [10.093, 5.318, 9.342], [4.845, 0.407, 9.846], [10.495, 11.522, 3.422], [4.728, 6.141, 11.367], [6.162, 2.099, 11.597], [7.825, 4.488, 7.145], [9.603, 2.53, 8.051], [9.83, 1.67, 10.541], [9.171, 9.709, 10.833], [9.767, 7.913, 8.937], [0.099, 4.841, 2.851], [2.75, 7.311, 0.576], [0.766, 1.999, 0.178], [4.384, 5.147, 5.176], [1.615, 0.207, 9.896], [6.917, 1.825, 8.392], [3.438, 2.561, 4.549], [6.73, 6.645, 5.474], [5.72, 10.991, 7.51], [0.03, 3.334, 8.998], [3.985, 0.418, 3.118], [4.399, 9.72, 11.125], [6.251, 10.266, 3.818], [1.625, 0.326, 1.951], [7.065, 7.354, 10.476], [6.291, 5.677, 8.403], [1.076, 9.351, 5.375], [11.285, 7.017, 4.513], [6.821, 3.67, 4.23], [1.218, 2.005, 7.346], [3.637, 6.064, 8.847], [11.098, 2.371, 2.605], [0.319, 7.629, 7.289], [3.962, 1.159, 7.127], [1.282, 5.641, 5.65], [1.38, 11.351, 7.02], [1.199, 0.962, 4.457], [3.018, 2.295, 9.385], [11.441, 11.415, 11.564], [2.164, 7.454, 3.773], [8.206, 3.033, 1.73], [3.316, 10.473, 8.227], [9.305, 6.749, 6.614], [4.86, 8.398, 9.042], [0.186, 3.357, 5.315], [6.896, 10.106, 9.598], [7.365, 7.993, 7.873], [1.543, 4.846, 0.596], [0.868, 5.552, 8.451], [9.222, 2.07, 4.661], [9.743, 11.442, 8.821], [5.984, 0.024, 1.487], [2.72, 4.022, 7.035], [9.441, 4.628, 4.006]], "Ta": [[5.247, 6.716, 9.657], [5.048, 10.406, 9.282], [0.204, 3.529, 1.362], [11.286, 5.012, 4.599], [9.47, 0.843, 7.374], [8.116, 8.621, 9.655], [7.291, 1.356, 1.057], [2.084, 7.068, 8.347], [2.42, 0.867, 8.167], [4.359, 2.23, 10.692], [9.802, 11.535, 10.775], [10.207, 3.463, 9.911], [10.697, 6.533, 7.997], [10.974, 1.167, 4.237], [5.946, 0.91, 6.891], [0.745, 3.896, 7.237]], "W": [[3.29, 5.393, 0.666], [2.398, 1.367, 3.207], [4.051, 3.642, 5.861], [6.899, 3.644, 8.576], [1.487, 0.352, 11.709], [8.32, 3.211, 3.581], [5.809, 0.045, 3.382], [3.198, 9.087, 0.519], [2.464, 9.996, 6.506], [1.16, 7.48, 5.139], [7.541, 6.414, 6.934]]}}, "structure_relaxed_by_dft": {"cubic_cell_side_angstrom": 11.701, "positions_angstrom": {"O": [[7.807, 0.427, 6.467], [8.484, 0.113, 0.435], [7.293, 1.231, 3.038], [3.232, 1.017, 0.025], [3.825, 3.68, 0.036], [5.598, 3.111, 6.725], [5.708, 0.964, 4.971], [1.897, 8.078, 9.693], [5.324, 3.663, 9.47], [1.953, 2.865, 2.339], [10.791, 4.907, 6.708], [3.554, 10.592, 5.315], [2.753, 8.01, 6.65], [3.814, 5.237, 2.293], [10.624, 3.914, 0.007], [3.874, 9.44, 2.059], [1.817, 10.137, 0.293], [8.032, 3.769, 9.776], [10.723, 0.518, 6.063], [9.991, 5.318, 9.294], [4.682, 0.404, 9.67], [10.403, 11.391, 3.343], [4.699, 6.093, 11.289], [6.145, 2.013, 11.413], [7.84, 4.483, 7.066], [9.53, 2.505, 7.992], [9.707, 1.655, 10.499], [9.112, 9.599, 10.798], [9.707, 7.918, 8.823], [0.076, 4.832, 2.86], [2.737, 7.265, 0.645], [0.767, 2.028, 0.191], [4.363, 5.158, 5.204], [1.606, 0.206, 9.857], [6.86, 1.784, 8.354], [3.417, 2.568, 4.511], [6.728, 6.631, 5.321], [5.65, 10.828, 7.396], [0.03, 3.319, 8.978], [3.962, 0.438, 3.08], [4.421, 9.63, 11.045], [6.211, 10.162, 3.828], [1.6, 0.32, 1.967], [7.017, 7.261, 10.354], [6.23, 5.629, 8.234], [1.066, 9.285, 5.244], [11.21, 6.955, 4.508], [6.715, 3.626, 4.2], [1.214, 1.967, 7.333], [3.599, 5.962, 8.763], [10.95, 2.363, 2.598], [0.348, 7.62, 7.236], [3.949, 1.197, 7.062], [1.327, 5.586, 5.649], [1.342, 11.281, 6.972], [1.173, 0.928, 4.458], [2.961, 2.347, 9.315], [11.374, 11.345, 11.547], [2.176, 7.343, 3.702], [8.116, 3.044, 1.685], [3.245, 10.4, 8.147], [9.266, 6.746, 6.524], [4.797, 8.308, 8.929], [0.175, 3.324, 5.305], [6.852, 10.076, 9.521], [7.291, 7.971, 7.771], [1.52, 4.835, 0.608], [0.847, 5.539, 8.419], [9.129, 2.031, 4.667], [9.695, 11.333, 8.774], [5.958, 0.007, 1.472], [2.731, 3.969, 7.034], [9.323, 4.583, 4.005]], "Ta": [[5.212, 6.623, 9.56], [4.983, 10.295, 9.179], [0.172, 3.545, 1.376], [11.129, 4.977, 4.605], [9.415, 0.804, 7.32], [8.053, 8.571, 9.568], [7.268, 1.348, 1.018], [2.085, 7.043, 8.294], [2.447, 0.825, 8.168], [4.328, 2.25, 10.592], [9.741, 11.426, 10.733], [10.105, 3.447, 9.857], [10.635, 6.493, 7.942], [10.869, 1.115, 4.19], [5.913, 0.857, 6.847], [0.76, 3.839, 7.205]], "W": [[3.273, 5.366, 0.697], [2.38, 1.39, 3.234], [4.052, 3.623, 5.847], [6.856, 3.626, 8.452], [1.487, 0.373, 11.689], [8.215, 3.145, 3.55], [5.777, 0.026, 3.352], [3.21, 9.036, 0.544], [2.402, 9.945, 6.394], [1.202, 7.388, 5.096], [7.498, 6.406, 6.811]]}}, "run_times": ["melt and quench on the learned potential PET-MAD-S 1.6 (with VASP's single points, to correct its pressure), 6 runs (96 to 100 atoms): 5,541 to 8,319 s each on 4 vCPUs (AMD EPYC, Intel Xeon).", "r²SCAN+rVV10 relaxation in VASP, 6 runs (96 to 100 atoms): 506 to 2,678 s each on 16 vCPUs (AMD EPYC).", "r²SCAN response to a field in VASP, 4 runs (96 to 100 atoms): 1,604 to 3,260 s each on 16 vCPUs (AMD EPYC, Intel Xeon).", "r²SCAN response to a field in VASP (again, by damped steps, as the Born charges had missed their sum rule), 2 runs (96 to 100 atoms): 3,127 to 8,946 s each on 16 vCPUs (AMD EPYC, Intel Xeon).", "r²SCAN+rVV10 force constants in VASP, 4 runs (96 to 100 atoms): 731 to 1,125 s each on 16 vCPUs (AMD EPYC, Intel Xeon).", "r²SCAN+rVV10 elastic constants in VASP, 5 runs (96 to 100 atoms): 639 to 2,250 s each on 16 vCPUs (AMD EPYC, Intel Xeon).", "HSE06 levels in VASP, 4 runs (96 to 100 atoms): 255 to 335 s each on 16 vCPUs (AMD EPYC, Intel Xeon).", "r²SCAN optical spectrum in VASP, 4 runs (96 to 100 atoms): 384 to 876 s each on 16 vCPUs (AMD EPYC, Intel Xeon).", "r²SCAN+rVV10 elastic constants in VASP, with no result: 1,208 s on 16 vCPUs (Intel Xeon)."]}